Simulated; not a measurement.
{"formula": "YMn2GeC", "space_group": "Cmcm", "property": "relaxed structure and formation energy", "method": {"name": "r²SCAN", "program": "dft", "known_error": "On magnetic metals in our tests, it missed measured formation enthalpies by 0.08 eV per atom and volumes by 2% on average. Its competing phases and elements may have used any of our builds. Put on one zero, their energies agreed within 0.13 meV per atom in nine of ten, but about one magnetic run in fifty ended in another state."}, "notes": ["A learned potential took the relaxation's first steps, and DFT finished it. No distortion of lower symmetry was looked for, except any that an order of spins or orbitals brings, so the crystal may be unstable against one.", "The hull is built from a list of measured and predicted phases of these elements, in the same method. Most of those were relaxed by a learned potential and then loosely by DFT, which in a few left the potential's cell as it was.", "In our tests the cohesive energies of 22 transition metals missed by 0.4 eV per atom on average, and a compound carries its elements' errors in proportion.", "The states at the Fermi level are averaged over about 0.1 eV.", "Our list of phases has no other structure of this formula, so none was compared.", "r²SCAN can give a metal moments that are too large, or that the real one lacks, and can choose the wrong order."], "values": {"formation_energy_eV_per_atom": -0.452, "energy_above_hull_meV_per_atom": 33, "cohesive_energy_eV_per_atom": 4.87, "band_gap_eV": 0.0, "states_at_fermi_level_per_eV_per_atom": 0.46, "unenhanced_sommerfeld_coefficient_mJ_per_K2_per_mol_of_atoms": 1.09, "density_g_per_cm3": 6.26, "volume_Å3_per_atom": 15.04, "magnetic_order": "antiferromagnetic", "kind_of_order_is_decided_in_this_method": true, "net_moment_μB_per_formula_unit": 0.0, "dimensions_of_bonding": 3, "is_polar": false, "nearest_neighbours_Å": {"Mn–C": 1.87, "Mn–Ge": 2.48, "Y–C": 2.64}, "neighbours": {"Y": "4 C at 2.64 Å, 3 Ge (1 at 3.08 and 2 at 3.09 Å), 10 Mn (4 at 3.22, 4 at 3.25 and 2 at 3.60 Å) and 4 Y (2 at 3.69 and 2 at 3.76 Å)", "Mn": "1 C at 1.87 Å, 3 Ge at 2.48 Å, 3 Mn (2 at 2.77 and 1 at 2.86 Å) and 4 Y (2 at 3.22 and 2 at 3.25 Å)", "Ge": "6 Mn at 2.48 Å and 3 Y (1 at 3.08 and 2 at 3.09 Å)", "C": "2 Mn at 1.87 Å (180° apart) and 4 Y at 2.64 Å [CMn₂Y₄ octahedron]"}, "shortest_distances_of_other_pairs_Å": {"Ge–Ge": 3.69}, "lowest_mixture_of_other_formulas": [{"formula": "Y2Mn2Ge2C", "space_group": "C2/m", "share_of_atoms": 0.7, "formation_energy_eV_per_atom": -0.66, "structure_is_from": "Alexandria"}, {"formula": "Mn2C", "space_group": "Pnnm", "share_of_atoms": 0.3, "formation_energy_eV_per_atom": -0.077, "structure_is_by_analogy": true}], "energy_above_that_mixture_meV_per_atom": 33}, "structure": {"cell": {"a": 3.693, "b": 11.115, "c": 7.325}, "sites": [["Y", "4c", 0, 0.4616, 0.25], ["Mn", "8f", 0, 0.1644, 0.0546], ["Ge", "4c", 0, 0.739, 0.25], ["C", "4a", 0, 0, 0]], "relaxed_in": "r²SCAN", "before_relaxation": {"source": "a calculated one, made by putting other elements into a structure from the Materials Project or the Crystallography Open Database and relaxing it with the learned potential PET-OMat", "space_group": "Cmcm", "cell": {"a": 3.749, "b": 10.671, "c": 7.147}, "sites": [["Y", "4c", 0, 0.4587, 0.25], ["Mn", "8f", 0, 0.1657, 0.0602], ["Ge", "4c", 0, 0.7366, 0.25], ["C", "4a", 0, 0, 0]]}}, "notes_on_the_results": {"notes": ["Through its 4 C, Y shares edges with 4 Y, and corners with 4 Y (Y–C–Y 180°). That count leaves out Mn and Ge.", "The formation energy is relative to hcp Y (ferromagnetic in r²SCAN, unlike the real metal; the moments lower that metal by about 40 meV per Y atom), antiferromagnetic δ-Mn (lower in r²SCAN than its usual form), diamond Ge and graphite."]}, "run_times": {"relaxation_and_ground_state": ["r²SCAN single point, 14 runs (10 atoms): from 8 s (240 k-points, light settings) to 25 s (240 k-points, spin-polarised, light settings) on 4 vCPUs (AMD EPYC), summing to 4.2 min.", "r²SCAN single point, 18 runs (spin-polarised): from 8 s (10 atoms, 240 k-points, light settings) to 21 s (20 atoms, 150 k-points, light settings) on 16 vCPUs (AMD EPYC), summing to 4.5 min.", "r²SCAN relaxation, 4 runs (spin-polarised): from 16 s (10 atoms, 300 k-points, 6 steps) to 32 s (20 atoms, 144 k-points, 6 steps) on 16 vCPUs (AMD EPYC), summing to 88 s.", "r²SCAN single point with band energies (10 atoms, 600 k-points, bands at 235 k-points, spin-polarised): 32 s on 16 vCPUs (AMD EPYC).", "Together these used 2.0 vCPU-hours."]}}